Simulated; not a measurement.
{"formula": "CuGa2AsSe2", "space_group": "I-4m2", "property": "point defect", "of": {"defect": "N on Se's site"}, "method": {"name": "r²SCAN supercell at one k-point, searched from several starting structures in PBEsol, corrected for its size, and set against HSE06's band edges", "program": "VASP 6.6.1, with our DFT code for the band edges and the permittivity, and pydefect 0.10.1 for the correction", "known_error": "Twenty-four acceptors' levels were 0.26 eV from measured ones on average, and mostly too deep; formation energies were 0.5 eV off for Schottky and Frenkel pairs, nearly all in halides, and a like calculation of neutral oxygen vacancies was 0.8 eV off."}, "notes": ["N₂ is taken as no richer than at 1000 K and 1 bar, and all else is at 0 K.", "Only the nearest neighbours are listed, so longer bonds may be left out.", "The remaining notes are on the crystal's structure and ground state.", "r²SCAN puts Cu's and Ag's filled d levels too high, so such a compound's gap is typically 0.6 to 1.1 eV too narrow, and can close."], "caution": "Some of these results are doubtful; see the notes after them.", "structure": {"cell": {"a": 3.963, "c": 16.921}, "sites": [["Cu", "2a", 0, 0, 0], ["Ga", "4e", 0, 0, 0.3337], ["As", "2c", 0, 0.5, 0.25], ["Se", "4f", 0, 0.5, 0.5803]], "relaxed_in": "r²SCAN", "starting_structure": "a calculated one, made by putting other elements into a structure from the Materials Project or the Crystallography Open Database and relaxing it with the learned potential PET-OMat"}, "values": {"host_band_gap_eV": 0.89, "stable_charges": [0, -1], "transition_levels": [{"charges": "0/-1", "above_valence_band_eV": 0.05, "below_conduction_band_eV": 0.83, "kind": "shallow acceptor"}], "formation_energy_with_fermi_level_at_valence_band_top_eV": {"0": 2.74, "-1": 2.79}, "formation_energy_with_fermi_level_in_mid_gap_eV": 2.35, "growth_for_these_energies": {"favours_the_defect": "most", "chemical_potentials_from_elements_at_0_K_eV": {"N": -1.03, "Se": -0.91}, "in_equilibrium_with": ["the phases into which the crystal would decompose, in its place", "elemental Cu", "N₂ gas at 1000 K and 1 bar", "solid GaAs from the Materials Project", "solid GaSe from the Materials Project"]}}, "ground_state": {"method": "r²SCAN", "program": "our DFT code", "energy_above_hull_meV_per_atom": 12, "magnetic_order": "none"}, "notes_on_the_results": {"notes": ["Charges from +1 to −1 were calculated, in a supercell of 54 atoms whose images lie 11.9 Å apart. There, at one mean-value k-point, away from Γ, VASP relaxed six defect structures with PBEsol, and then, with r²SCAN, the best at each charge that the defect held. A relaxation stops, often at its first step in the second functional, once it is predicted to gain under 4 meV more in the first or 8 meV in the second, and that gain is counted. One that runs out of steps may have up to 50 meV left. The size correction (after Kumagai and Oba) uses a static permittivity of 11.2 to 12.2 by axis, from our DFT code's perturbation theory with r²SCAN. That functional gives this crystal a direct gap of only 0.19 eV, so the permittivity is a rough one, from a coarse k-mesh that avoids the points of high symmetry.", "Aligned by the mean electrostatic potential, HSE06's valence-band top lies 0.51 eV below r²SCAN's, and its conduction-band bottom 0.19 eV above r²SCAN's, whose gap is 0.19 eV with the supercell's settings. Unless it is said below, a deep level stays put while those edges move, so its depth changes by that edge's shift.", "The level (0/−1) is shallow: no deeper state of its hole was found by a search that began in PBEsol, and a hydrogen-like model with a calculated band mass of 0.53 free-electron masses binds it by roughly 0.051 eV.", "At a charge of −1, it has 2 Ga at 1.94 Å and 2 Cu at 1.97 Å, where Se had 2 Cu at 2.40 Å and 2 Ga at 2.46 Å.", "These energies put the crystal 12 meV per atom above its competing phases of other formulas, which is within the functional's error, so it is taken as level with them, which narrows the chemical potentials' range or fixes them."]}, "run_times": {"this_property": ["Our DFT code, r²SCAN single point (6 atoms, 64 k-points): 6 s on 4 vCPUs (AMD EPYC).", "Our DFT code, HSE06 single point with band energies, 2 runs (6 atoms, 147 k-points): 45 s (bands at 1 k-point) and 72 s (bands at 3 k-points) on 16 vCPUs (AMD EPYC).", "Our DFT code, HSE06 single point (6 atoms, 147 k-points): 40 s on 16 vCPUs (AMD EPYC).", "Our DFT code, r²SCAN single point with band energies (6 atoms, 144 k-points, bands at 4 k-points): 8 s on 4 vCPUs (AMD EPYC).", "Our DFT code, r²SCAN DFPT permittivity and Born charges with their ground state (6 atoms, 64 k-points): 4.4 min on 4 vCPUs (AMD EPYC).", "Our DFT code, r²SCAN DFPT Γ-point phonons with their ground state (6 atoms, 64 k-points): 14 min on 4 vCPUs (AMD EPYC).", "pydefect, finite-size charge corrections, 5 runs: 2 s each on 4 vCPUs, summing to 10 s.", "Its runs, timed or not, include those on the perfect crystal, and any on an element, but not those behind its hull of competing phases."]}}